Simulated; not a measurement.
{"formula": "MnB2", "space_group": "P6/mmm", "property": "core-level shift in X-ray photoemission", "of": {"line": "B 1s", "reference": "ZrB₂, in space group 191"}, "method": {"name": "r²SCAN without spin–orbit coupling, with a core electron lifted to the Fermi level on one atom in a supercell of 108 atoms, and the valence electrons relaxed (ΔSCF). Our own script subtracts the reference crystal's result", "program": "VASP 6.6.1", "known_error": "Our only tests on magnets were ten lines of Fe, Co, Ni, NiO, Co₃Sn₂S₂, CuBi₂O₄ and VN (to which r²SCAN gives moments), of which divalent Cu's lay 1.5 eV below the measured one, and the others from 0.7 below to 0.4 above, while in ionic oxides without moments most lines were about 1 eV too high."}, "notes": ["The spins were started in the crystal's antiferromagnetic order. The reference, ZrB₂, is calculated with no moments allowed, so any shift includes what the moments themselves do.", "A positive shift is a higher binding energy than the reference's. The initial-state part is from the level's depth in the ground state, and the screening part is positive where the hole is screened less well than in the reference. Satellites, vibrations and surfaces are left out.", "The level's depth is from the crystal's own cell, and the screening part from two runs of the supercell with the same settings, with the hole and without. There the hole's atom is a species of its own, and the others may have softer PAW files.", "The reference was calculated at its measured structure.", "The remaining notes are on the crystal's structure and ground state.", "r²SCAN can give a metal moments that are too large, or that the real one lacks, and can choose the wrong order."], "values": {"binding_energy_from_the_fermi_level_eV": 188.09, "binding_energy_shift_eV": 0.19, "initial_state_part_eV": 0.28, "screening_part_eV": -0.09, "counted_from": "the Fermi level", "reference_counted_from": "the Fermi level"}, "structure": {"cell": {"a": 3.005, "c": 3.021}, "sites": [["Mn", "1a", 0, 0, 0], ["B", "2d", "1/3", "2/3", 0.5]], "relaxed_in": "r²SCAN", "starting_structure": "a measured one from the Crystallography Open Database"}, "ground_state": {"method": "r²SCAN", "program": "our DFT code", "energy_above_hull_meV_per_atom": 3, "magnetic_order": "antiferromagnetic"}, "run_times": {"this_property": ["VASP, r²SCAN ground state with its core levels, 2 runs: 29 s (3 atoms, 8,379 k-points) and 51 s (6 atoms, 2,048 k-points, spin-polarised) on 16 vCPUs (AMD EPYC).", "VASP, r²SCAN ΔSCF core-level binding energy from a ground state and a core-hole run, 2 runs (48 k-points): 12 min (81 atoms) and 45 min (108 atoms, spin-polarised) on 16 vCPUs (AMD EPYC).", "Together these used 16 vCPU-hours.", "Its runs, timed or not, include those on its reference."]}}